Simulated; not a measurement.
{"formula": "ZrCl4", "space_group": "P2/c", "property": "relaxed structure and ground state", "method": {"name": "optB86b-vdW", "program": "VASP 6.6.1", "in_general": "The crystal is relaxed with density functional theory in VASP, a plane-wave PAW code, using optB86b-vdW, a nonlocal van der Waals functional, with spin. DFT starts from a learned potential's guess (PET-MAD or PET-OMat) where that lies near the starting structure, and from the starting structure too where the guess goes far. A few collinear magnetic orders are tried wherever a moment survives, and the relaxation keeps the starting symmetry unless such an order lowers it. All this is at 0 K, for perfectly ordered crystals, without zero-point energy, spin–orbit coupling or a Hubbard U. VASP gives the energies, forces and stresses, and our own optimiser moves the atoms and the cell, with the stress corrected for the finite cutoff.", "caveats": ["A structure of 1931 has it as cubic. This is the accepted monoclinic one, with chains of octahedra."]}, "structure": {"cell": {"a": 6.31, "b": 7.369, "c": 6.206, "beta": 108.86}, "sites": [["Zr", "2e", 0, 0.1665, 0.25], ["Cl", "4g", 0.2309, 0.1092, 0.9963], ["Cl", "4g", 0.2571, 0.3674, 0.4853]], "relaxed_in": "optB86b-vdW", "starting_structure": "a measured one from the Crystallography Open Database", "before_relaxation": {"space_group": "P2/c", "cell": {"a": 6.361, "b": 7.407, "c": 6.256, "beta": 109.3}, "sites": [["Zr", "2e", 0, 0.1641, 0.25], ["Cl", "4g", 0.2263, 0.1076, 0.9978], ["Cl", "4g", 0.2552, 0.3629, 0.4795]]}}, "values": {"volume_Å3_per_atom": 27.31, "density_g_per_cm3": 2.83, "formation_energy_eV_per_atom": -2.025, "band_gap_eV": 3.5, "least_direct_gap_eV": 3.51, "magnetic_order": "none"}, "measured": ["Measured at an unlisted temperature: a = 6.361 Å, b = 7.407 Å, c = 6.256 Å and β = 109.30° (Krebs, Zeitschrift für anorganische und allgemeine Chemie 378, 263, 1970; COD 1537550). The relaxed volume is 1.8% smaller. In the measured cell, the relaxed fractional coordinates put every atom within 0.05 Å of its measured place."], "notes_on_the_results": {"notes": ["Relaxed ZrCl₄: space group P2/c, 10 atoms in the primitive cell, 27.31 Å³ per atom, 2.83 g/cm³", "Neighbours: Zr has 6 Cl (2 at 2.33, 2 at 2.50 and 2 at 2.67 Å) [ZrCl₆ octahedron, uneven bonds, angles 80 to 101°]. Cl1 has 2 Zr at 2.50 and 2.67 Å (100° apart). Cl2 has 1 Zr at 2.33 Å. The shortest Zr–Zr distance is 3.96 Å.", "The strongest bonds, judged by their lengths, form chains, and the shortest contact between those is Cl–Cl at 3.59 Å.", "Formation energy: −2.025 eV per atom, from hcp Zr (space group P6_3/mmc) and Cl₂ molecules.", "Magnetism: no moments survive from a start with parallel spins.", "Band gap (optB86b-vdW): 3.50 eV, indirect, from Γ to a point near k = (0.34, 0, −0.47). The least direct gap is 3.51 eV, at a point near k = (0.36, 0, −0.45). Here k is in the reciprocal axes of the conventional cell."]}, "run_times": {"this_calculation": ["VASP, optB86b-vdW single point (10 atoms, 16 k-points, spin-polarised, light settings): 33 s on 16 vCPUs (AMD EPYC).", "The learned potential PET-OMat, finite-difference Hessian to precondition DFT's relaxation, 2 runs (10 atoms): 8 to 12 s each on 4 vCPUs.", "VASP, optB86b-vdW relaxation, 2 runs (10 atoms): 2.6 min (72 k-points, 3 steps) and 2.8 min (16 k-points, 5 steps) on 16 vCPUs.", "VASP, optB86b-vdW single point with band energies (10 atoms, 45 k-points, bands at 147 k-points): 3.6 min on 16 vCPUs (Intel Xeon).", "Together these used 2.6 vCPU-hours."]}}